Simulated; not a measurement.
{"formula": "W2C", "space_group": "P-31m", "property": "plasma frequency and Fermi velocity", "method": {"name": "r²SCAN", "program": "The DFT code and BoltzTraP2 26.3.1", "known_error": "In our tests on 28 metals, its plasma frequencies missed the measured ones by 13% in the median and were mostly too high, most of all in the magnets Fe and FeSn, at 1.7 and 2.6 times the measured."}, "notes": ["BoltzTraP2 interpolated the bands from 613 irreducible k-points. The sums over the Fermi surface are at 300 K, without spin–orbit coupling. The plasma frequency is Drude's, unscreened. All electrons are taken to have one mean free path λ, which isn't calculated. Correlations that make electrons heavier are left out."], "caution": "The crystal's structure or ground state is in some doubt; see the notes after the results.", "values": {"plasma_frequency_eV": 4.97, "rms_fermi_velocity_1e5_m_per_s": 4.66, "resistivity_times_mean_free_path_1e-16_ohm_m2": 9.75, "lowest_plasma_frequency_eV": 4.93, "highest_plasma_frequency_eV": 5.06, "resistivity_times_mean_free_path_along_best_axis_1e-16_ohm_m2": 9.29, "resistivity_times_mean_free_path_along_worst_axis_1e-16_ohm_m2": 10.0}, "structure": {"cell": {"a": 5.223, "c": 4.749}, "sites": [["W", "6k", 0.3321, 0, 0.2474], ["C", "1a", 0, 0, 0], ["C", "2d", "1/3", "2/3", 0.5]], "relaxed_in": "r²SCAN", "starting_structure": "a calculated one from the Open Quantum Materials Database"}, "ground_state": {"method": "r²SCAN", "program": "dft", "energy_above_hull_meV_per_atom": 127, "magnetic_order": "none"}, "notes_on_the_results": {"notes": ["The plasma frequency is 4.93 eV in the ab plane and 5.06 along c, with a root mean square of 4.97.", "The resistivity times λ is 10.0 × 10⁻¹⁶ Ω m² in the ab plane and 9.29 along c, with a harmonic mean of 9.75.", "The remaining notes are on the crystal's structure and ground state.", "Another structure of this formula, one from the Materials Project in space group Pbcn, lies 16 meV per atom below the crystal."]}, "run_times": {"this_property": ["r²SCAN single point with band energies (9 atoms, 576 k-points, bands at 95 k-points): 50 s on 4 vCPUs (Intel Xeon).", "r²SCAN single point with band energies, 4 runs (9 atoms, 576 k-points): from 6 s (bands at 320 k-points) to 9 s (bands at 613 k-points) on 16 vCPUs (AMD EPYC), summing to 28 s.", "BoltzTraP2, band interpolation and Boltzmann transport, 3 runs (9 atoms, 6 bands): from 6 s (95 irreducible k-points) to 7 s (252 irreducible k-points) on 4 vCPUs (Intel Xeon), summing to 19 s.", "Together these used 12 vCPU-minutes."]}}